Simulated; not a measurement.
{"formula": "HfI2Br2", "space_group": "P2/c", "property": "Bader charges", "method": {"name": "r²SCAN+rVV10, with Bader's analysis of the density", "program": "our DFT code", "known_error": "In our tests on over 100 crystals, our DFT code's and VASP's mean charges of an element differed by 0.01 e in the median, and by about 0.3 e at most, in perchlorates, where our DFT code's match a calculation with all the electrons."}, "notes": ["A Bader charge is not an oxidation state: in a salt it's usually smaller, and in an alloy it also counts how the atoms share the space.", "Our own script averages the atoms' charges, and gives any maximum of the density on a bond between two like atoms of a non-metal or metalloid to those atoms.", "The values leave out spin–orbit coupling.", "The remaining notes are on the crystal's structure and ground state.", "The gap of a halide in r²SCAN+rVV10 is typically 25 to 35% too narrow, by our tests.", "With spin–orbit coupling a gap in r²SCAN+rVV10 is usually too narrow, so it needn't be nearer the real one than the gap without."], "values": {"mean_charges_e": {"Hf": 2.16, "I": -0.53, "Br": -0.55}, "mean_basin_volumes_Å3": {"Hf": 13.6, "I": 43.7, "Br": 40.2}}, "structure": {"cell": {"a": 7.054, "b": 7.872, "c": 6.963, "beta": 109.5}, "sites": [["Hf", "2e", 0, 0.1682, 0.25], ["I", "4g", 0.2402, 0.1223, 0.9956], ["Br", "4g", 0.2442, 0.3691, 0.4738]], "relaxed_in": "r²SCAN+rVV10", "starting_structure": "a calculated one, made by putting other elements into a structure from the Materials Project or the Crystallography Open Database and relaxing it with the learned potential PET-OMat"}, "ground_state": {"method": "r²SCAN+rVV10", "program": "our DFT code", "energy_above_hull_meV_per_atom": 8, "magnetic_order": "none"}, "run_times": {"this_property": ["Our DFT code, r²SCAN+rVV10 single point with Bader charges (10 atoms, 120 k-points): 19 s on 16 vCPUs (Intel Xeon)."]}}